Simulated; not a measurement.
{"formula": "Na2ZnSn2S6", "space_group": "Fdd2", "property": "lattice thermal conductivity", "of": {"temperature_K": 600}, "method": {"name": "the phonons' Boltzmann equation with three-phonon, four-phonon and isotope scattering, and wave-like tunnelling between branches, on forces from r²SCAN+rVV10", "program": "The DFT code, phono3py 4.13 and FourPhonon 1.3, with our own scripts for the force constants", "known_error": "In our tests near 300 K, some in PBEsol, crystals that were too anharmonic for this method or had imaginary modes came out at 0.3 to 4 times the measured value."}, "notes": ["An element's sites are numbered in the order in which the structure lists them.", "Wavevectors q are in the reciprocal axes of the conventional cell.", "The values leave out spin–orbit coupling.", "The remaining notes are on the crystal's structure and ground state.", "The gap in r²SCAN+rVV10 is typically 20 to 30% too narrow, by our tests."], "caution": "Some of these results are doubtful; see the notes after them.", "structure": {"cell": {"a": 13.008, "b": 23.448, "c": 7.241}, "sites": [["Na", "16b", 0.0785, 0.2005, 0], ["Zn", "8a", 0, 0, 0.2376], ["Sn", "16b", 0.1225, 0.1111, 0.5143], ["S", "16b", 0.0372, 0.4208, 0.5545], ["S", "16b", 0.0547, 0.3629, 0.0762], ["S", "16b", 0.1044, 0.2648, 0.6724]], "relaxed_in": "r²SCAN+rVV10", "starting_structure": "a measured one from the Crystallography Open Database"}, "values": {"conductivity_W_per_m_K": null}, "ground_state": {"method": "r²SCAN+rVV10", "program": "dft", "energy_above_hull_meV_per_atom": 45, "magnetic_order": "none"}, "notes_on_the_results": {"notes": ["The conductivity isn't settled, since at 600 K the calculated widths of its phonons are on average 15.1% of their frequencies, counting none as over 100%, and we trust this perturbation theory only up to 8%. Without four-phonon scattering, whose calculated rates are unsure once they are so high, the mean width would be 8.1%. The fitted force constants give no imaginary phonon.", "The solution itself came to 0.42 W/(m K), as a mean over directions. That and the figures below may be far off, and count as no values. In our tests, crystals that were too anharmonic mostly came out at 0.4 to 0.9 times their measured conductivities, but CuI at 4 times. The force constants were fitted to the forces in 70 randomly displaced supercells, with Born charges found by perturbation theory with r²SCAN.", "By direction, the solution came to 0.49 W/(m K) along a, 0.37 along b and 0.40 along c.", "The heat capacity is 1.61 MJ/(m³ K). In displacements as large as classical thermal motion's, the cubic forces are 28% of the harmonic ones. The strongest bonds set that figure, which says little of a loosely held atom. Over all the modes, most of which carry little heat, the phonons' widths are on average 15.1% of their frequencies, and would be 8.1% without four-phonon scattering. Four-phonon collisions make 48% of the scattering of those that carry the heat.", "Half of the heat is carried by phonons below 33 cm⁻¹, and nine tenths below 204, in a spectrum that reaches 395 and whose widest gap runs from 222 to 268. Half is carried by free paths of over 2.9 nm, in modes that hold 0.34% of the heat capacity. Half is carried by phonons that are faster than 1.9 km/s, and half by those that live longer than 1.6 ps. These medians follow whichever modes still carry the heat, so more scattering can raise them.", "By frequency, in steps of 50 cm⁻¹ from zero, the shares of the heat are 70, 11, 6, 3, 1, 1 and 6%, with 3% above 350. By branch, counted from the lowest at each wavevector, the first 6 carry 9, 31, 24, 4, 2 and 1%, and the other 60 together 29%.", "These are the 8 modes with the largest shares of the heat on this mesh of 252 wavevectors, each with its number of equivalent wavevectors, its frequency, speed and lifetime, and their joint share: branch 3 at q = (1/3, 0, 0), ×2, 35 cm⁻¹, 3.7 km/s, 5.0 ps, 7.8%; branch 2 at q = (1/3, 0, 0), ×2, 18 cm⁻¹, 2.0 km/s, 14 ps, 6.3%; branch 2 at q = (0, 0, 1/7), ×2, 13 cm⁻¹, 2.0 km/s, 17 ps, 5.9%; branch 2 at q = (1/3, 0, 1/7), ×4, 21 cm⁻¹, 2.0 km/s, 8.5 ps, 5.5%; branch 3 at q = (0, 1/3, 0), ×2, 18 cm⁻¹, 3.8 km/s, 6.9 ps, 5.2%; branch 3 at q = (0, 0, 1/7), ×2, 22 cm⁻¹, 3.2 km/s, 4.6 ps, 4.2%; branch 2 at q = (0, 1/3, 1/7), ×4, 16 cm⁻¹, 1.9 km/s, 6.9 ps, 3.6%; branch 2 at q = (0, 1/3, 0), ×2, 9 cm⁻¹, 1.9 km/s, 8.7 ps, 1.6%. The modes nearest Γ also stand for the longer waves that the mesh misses, so their shares, and those of the lowest frequencies, depend on the mesh. The four-phonon rates are sampled at random, so the lifetime and share of a mode that is scattered mostly that way can be far off.", "It would be 29% higher without four-phonon scattering, the same with one isotope of each element, and 1% higher by relaxation times. Tunnelling between modes gives 71% of it, or 0.30 W/(m K), which is left out of the shares of the heat above. Our own correction for the longest sound waves, which phono3py's mesh samples poorly, gives 5% of the conductivity. In grains of 100 nm, whose walls scatter every phonon, it is 0.40 W/(m K), or 95% as much. That includes 0.30 W/(m K) of tunnelling, which was calculated again with the walls' scattering added to the modes' widths. Of the heat in those grains, tunnelling aside, half is carried below 35 cm⁻¹ and nine tenths below 285, and the lowest three branches carry 60%. With tunnelling, the conductivity within such a grain is 0.47 W/(m K) along a, 0.36 along b and 0.39 along c. Tunnelling isn't calculated again for the mean values without four-phonon scattering and with one isotope of each element, but is held at 0.30 W/(m K).", "By the fitted force constants, the lowest optical mode at Γ is 44 cm⁻¹, with 55% of its kinetic energy on Sn, 30% on S (15% on S2) and 12% on Na; and the lowest mode of the waves that double the cell, at the zone-boundary point q = (0, 1, 0), is 20 cm⁻¹, with 43% of its kinetic energy on Sn, 33% on S (13% on S2 and 11% on S3), 13% on Zn and 11% on Na. Under 40 cm⁻¹ the fit can be off by tens of cm⁻¹, and can hide a weak instability. A mode can be low because its atoms are heavy, so these shares needn't show which atom is held most loosely.", "At 600 K its phonons are strongly damped. Heat then also shifts their frequencies, which is left out, and can change the value by a third or more.", "A separate calculation of its harmonic spectrum, by frozen waves, found no imaginary mode at its own wavevectors."]}, "run_times": {"this_property": ["Drawing of randomly displaced supercells: 1 s on 4 vCPUs (AMD EPYC).", "r²SCAN+rVV10 single point, 74 runs: from 14 s (88 atoms, 3 k-points) to 1.8 min (110 atoms, 12 k-points) on 16 vCPUs, summing to 46 min.", "r²SCAN DFPT permittivity and Born charges with their ground state (22 atoms, 32 k-points, further k-points of its own for the field's response): 45 s on 16 vCPUs (AMD EPYC).", "phono3py and FourPhonon, phonon Boltzmann transport with three-phonon scattering and randomly sampled four-phonon processes, after a fit of force constants to given forces (22 atoms, 252 three-phonon q-points): 6.0 min on 16 vCPUs (AMD EPYC).", "Together these used 14 vCPU-hours."]}}